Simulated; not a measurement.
{"formula": "HgCrO4", "space_group": "Cmcm", "property": "Seebeck coefficient against doping and temperature", "of": {"carriers": "holes"}, "method": {"name": "Boltzmann equation at a constant relaxation time, on r²SCAN's bands with spin–orbit coupling", "program": "The DFT code and BoltzTraP2 26.3.1", "known_error": "In our only tests with gaps over 1 eV in r²SCAN, on three oxides and TiCoSb, whose gaps reach 2.2 eV, it fell short of all 14 measured coefficients, typically by a third."}, "notes": ["BoltzTraP2 interpolated the bands from 102 k-points that symmetry leaves distinct, and misses further points near the edges by about 1 meV.", "Each mass is that of one parabolic band with as many holes and the same conductivity or Seebeck coefficient.", "The values without an axis are for grains of all orientations side by side.", "While one sign of carrier conducts, the coefficient depends on how the relaxation time changes with energy, and not on its length. The second set of values has scattering in proportion to the density of states, which in doped crystals missed measurements by more, nearly always falling short, and sometimes had the wrong sign.", "Doping only moves the Fermi level in the static crystal's bands, which is crude at 10²¹ per cm³. Phonon drag and polarons are left out, and whether the crystal can be so doped or so heated isn't calculated.", "The remaining notes are on the crystal's structure and ground state.", "The gap in r²SCAN is typically 20 to 30% too narrow, by our tests."], "caution": "Some of these results are doubtful; see the notes after them.", "structure": {"cell": {"a": 5.734, "b": 8.803, "c": 7.135}, "sites": [["Hg", "4a", 0, 0, 0], ["Cr", "4c", 0, 0.3624, 0.25], ["O", "8f", 0, 0.2583, 0.0637], ["O", "8g", 0.2403, 0.4716, 0.25]], "relaxed_in": "r²SCAN", "starting_structure": "a calculated one from the Materials Project"}, "values": {"net_doping_per_cm3": [1e+18, 1e+19, 1e+20, 1e+21], "seebeck_coefficient_microvolt_per_K": {"300 K": [581, 385, 211, 110], "600 K": [734, 536, 344, 177], "900 K": [798, 600, 403, 215]}, "seebeck_coefficient_with_scattering_by_density_of_states_microvolt_per_K": {"300 K": [486, 290, 111, 28], "600 K": [611, 414, 223, 86], "900 K": [694, 497, 302, 137]}, "seebeck_coefficient_by_axis_microvolt_per_K": {"a": {"300 K": [555, 359, 181, 89], "600 K": [695, 498, 306, 149], "900 K": [766, 568, 372, 190]}, "b": {"300 K": [575, 380, 207, 106], "600 K": [722, 524, 332, 162], "900 K": [781, 583, 386, 198]}, "c": {"300 K": [600, 404, 229, 119], "600 K": [755, 557, 364, 192], "900 K": [816, 618, 420, 230]}}, "conductivity_over_relaxation_time_1e18_per_ohm_m_s": {"300 K": [0.016, 0.15, 1.5, 12], "600 K": [0.012, 0.12, 1.2, 11], "900 K": [0.01, 0.1, 1.0, 9.5]}, "conductivity_over_relaxation_time_by_axis_1e18_per_ohm_m_s": {"a": {"300 K": [0.011, 0.11, 0.97, 5.4], "600 K": [0.0065, 0.065, 0.62, 4.7], "900 K": [0.0046, 0.046, 0.45, 3.9]}, "b": {"300 K": [0.016, 0.16, 1.4, 11], "600 K": [0.011, 0.11, 1.1, 9.6], "900 K": [0.0091, 0.091, 0.9, 8.1]}, "c": {"300 K": [0.02, 0.2, 1.9, 18], "600 K": [0.018, 0.18, 1.8, 17], "900 K": [0.017, 0.17, 1.7, 16]}}, "undoped_seebeck_coefficient_microvolt_per_K": {"900 K": -94}, "undoped_seebeck_coefficient_with_scattering_by_density_of_states_microvolt_per_K": {"900 K": -254}, "undoped_seebeck_coefficient_by_axis_microvolt_per_K": {"a": {"900 K": -215}, "b": {"900 K": -114}, "c": {"900 K": -47}}, "undoped_conductivity_over_relaxation_time_1e18_per_ohm_m_s": {"900 K": 0.00022}, "undoped_conductivity_over_relaxation_time_by_axis_1e18_per_ohm_m_s": {"a": {"900 K": 0.00011}, "b": {"900 K": 0.0002}, "c": {"900 K": 0.00036}}, "undoped_carriers_of_each_sign_per_cm3": {"900 K": 9900000000000000.0}, "fermi_level_below_the_valence_band_top_eV": {"300 K": [-0.1, -0.04, 0.03, 0.13], "600 K": [-0.29, -0.17, -0.05, 0.1], "900 K": [-0.5, -0.33, -0.14, 0.05]}, "conductivity_mass_in_electron_masses": {"300 K": [1.8, 1.8, 1.9, 2.4], "600 K": [2.3, 2.3, 2.4, 2.7], "900 K": [2.8, 2.8, 2.8, 3.0]}, "seebeck_mass_in_electron_masses": {"300 K": [2.0, 2.0, 2.3, 4.0], "600 K": [3.2, 3.2, 3.3, 3.9], "900 K": [3.5, 3.5, 3.6, 3.7]}, "highest_power_factor_over_relaxation_time_1e10_W_per_m_K2_s": {"300 K": 14, "600 K": 33, "900 K": 44}, "doping_at_that_power_factor_per_cm3": {"300 K": 1e+21, "600 K": 1e+21, "900 K": 1e+21}, "seebeck_coefficient_at_that_power_factor_microvolt_per_K": {"300 K": 110, "600 K": 177, "900 K": 215}, "gap_of_these_bands_eV": 1.72}, "ground_state": {"method": "r²SCAN", "program": "dft", "energy_above_hull_meV_per_atom": 0, "magnetic_order": "none"}, "notes_on_the_results": {"notes": ["The bands have a gap of 1.72 eV, against a gap of 1.76 eV without spin–orbit coupling.", "Within 0.3 eV of their top, the valence bands have maxima at the zone-boundary point k = (0, 1, 0) (one valley) and at the zone-boundary point k = (0, 1, 0) (one valley, 0.10 eV lower). Here k is in the reciprocal axes of the conventional cell. Valleys with a barrier of under 15 meV between them count as one.", "The undoped values hang on the gap, and the coefficient above all on the assumption that electrons and holes have the same relaxation time. At 900 K they hold only for a perfect crystal, since a real one's defects can outnumber so few carriers. At 900 K the coefficient can be tens of μV/K off, since the sums count no state over 18 kT from the Fermi level. At 300 and 600 K the gap is too wide for the sums to give them.", "The highest power factor is sought among the dopings of 10¹⁷ to 10²¹ per cm³ that give the coefficient the carriers' own sign, and leave the Fermi level within 0.5 eV of the gap. At 300, 600 and 900 K it is still rising at one of those limits."]}, "run_times": {"this_property": ["r²SCAN+SOC single point with band energies, 2 runs (12 atoms, 48 k-points): 12 s (bands at 52 k-points) and 17 s (bands at 78 k-points) on 16 vCPUs (AMD EPYC).", "BoltzTraP2, band interpolation and Boltzmann transport (12 atoms, 11 bands, 102 irreducible k-points): 4 s on 4 vCPUs (Intel Xeon).", "BoltzTraP2, band interpolation and search for valleys (12 atoms, 11 bands, 102 irreducible k-points): 2 s on 4 vCPUs (Intel Xeon).", "Together these used 8.1 vCPU-minutes."]}}